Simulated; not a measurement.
{"formula": "Rb2Pt3USe6", "space_group": "Fmmm", "property": "band gap", "method": {"name": "HSE06, without phonons or spin–orbit coupling", "program": "dft", "known_error": "We have no test on such magnets, and in our tests on four magnetic dioxides of actinides HSE06 missed the measured gap by 0.3 eV on average."}, "notes": ["The least direct gap is taken within one spin.", "HSE06's band edges were sought on its k-mesh, at points where the ground state's bands lie at or near their edges, and where its own levels pointed to a narrower gap. So a place that symmetry doesn't fix is usually taken from those bands, and is only rough.", "Spin–orbit coupling, which is left out, splits a partly filled f shell, and may change this gap markedly.", "Coordinates of k are in the reciprocal axes of the conventional cell.", "The remaining notes are on the crystal's structure and ground state.", "A partly filled 5f shell has several states in r²SCAN, and a calculation can end in one that is up to 0.1 eV per atom above the lowest, with another gap and another ranking of the magnetic orders.", "The ground state's moments on uranium are the spins alone, without the orbital moments that spin–orbit coupling brings. The real moments on uranium, and their order, may be quite different, or they may vanish.", "r²SCAN puts the filled 5f levels of uranium too high and the empty ones too low, so the real gap may be much wider than r²SCAN's.", "r²SCAN+rVV10 can choose the wrong magnetic order, or give one to a crystal that really has none."], "caution": "The crystal's structure or ground state is in some doubt; see the notes after the results.", "structure": {"cell": {"a": 10.053, "b": 14.818, "c": 17.523}, "sites": [["Rb", "8f", 0.25, 0.25, 0.25], ["Rb", "8h", 0, 0.1755, 0], ["Pt", "8g", 0.3332, 0, 0], ["Pt", "16n", 0.1667, 0, 0.1617], ["U", "8i", 0, 0, 0.3318], ["Se", "16m", 0, 0.1146, 0.1988], ["Se", "32p", 0.1913, 0.1159, 0.4003]], "relaxed_in": "r²SCAN+rVV10", "starting_structure": "a measured one from the Crystallography Open Database"}, "values": {"band_gap_eV": 1.76, "gap_type": "between opposite spins", "valence_top_at": "near k = (0.34, 0.03, 1)", "conduction_bottom_at": "zone-boundary point k = (0, 1, 1)", "least_direct_gap_eV": 1.84, "least_direct_gap_at": "near k = (0.34, 0.03, 1)", "band_gap_with_spin_orbit_eV": null}, "ground_state": {"method": "r²SCAN+rVV10", "program": "dft", "energy_above_hull_meV_per_atom": 0, "band_gap_eV": 0.39, "band_gap_with_spin_orbit_eV": 0.37, "magnetic_order": "ferromagnetic", "kind_of_order_is_decided_in_this_method": false}, "notes_on_the_results": {"notes": ["The valence top is in the minority spin, and the conduction bottom in the other.", "HSE06 with spin–orbit coupling isn't set up here for magnets. The change that the coupling makes in r²SCAN+rVV10 would leave a gap of 1.74 eV, but what it does to this partly filled shell there needn't hold in HSE06.", "The remaining notes are on the crystal's structure and ground state.", "The magnetic order is undecided, since the lowest states are too close to rank with confidence.", "The gap depends on the order: in r²SCAN+rVV10 and on the same k-points, another state, with opposed spins and no net moment, has a gap that is 0.22 eV wider.", "The ground state's band edges weren't searched for again with spin–orbit coupling, so its gap with that may be too wide."]}, "run_times": {"this_property": ["HSE06 single point with band energies, 2 runs (24 atoms, 16 k-points, spin-polarised): 8.6 min (bands at 3 k-points) and 11 min (bands at 4 k-points) on 32 vCPUs (AMD EPYC).", "PBEsol+U single point, 2 runs (24 atoms, 4 k-points, spin-polarised): 25 to 66 s each on 4 vCPUs (AMD EPYC).", "PBEsol+U search for the lowest filling of the orbitals (24 atoms, 4 k-points, spin-polarised, light settings): 4.3 min on 4 vCPUs (AMD EPYC).", "Together these used 11 vCPU-hours."]}}